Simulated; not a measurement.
{"formula": "CsDyS2", "space_group": "P6_3/mmc", "property": "Seebeck coefficient against doping and temperature", "of": {"carriers": "electrons"}, "method": {"name": "Boltzmann equation at a constant relaxation time, on r²SCAN's bands with spin–orbit coupling and without rVV10", "program": "VASP 6.6.1 and BoltzTraP2 26.3.1", "known_error": "In our only tests with gaps over 1 eV in r²SCAN, on three oxides and TiCoSb, whose gaps reach 2.2 eV, it fell short of all 14 measured coefficients, typically by a third. Our checks add no k-points between the lines that a note describes, so a value can occasionally be off by several times what they show, above all where many bands cross near an edge, as in a supercell."}, "notes": ["The bands are VASP's, with its own PAW files, since our DFT code can't give spin–orbit coupling with the PAW files that we made to hold 4f in the core. So their gap without the coupling can differ from the ground state's.", "Each mass is that of one parabolic band with as many electrons and the same conductivity or Seebeck coefficient.", "The values without an axis are for grains of all orientations side by side.", "While one sign of carrier conducts, the coefficient depends on how the relaxation time changes with energy, and not on its length. The second set of values has scattering in proportion to the density of states, which in doped crystals missed measurements by more, nearly always falling short, and sometimes had the wrong sign.", "The highest power factor is sought among the dopings of 10¹⁷ to 10²¹ per cm³ that give the coefficient the carriers' own sign, and leave the Fermi level within 0.5 eV of the gap.", "Doping only moves the Fermi level in the static crystal's bands, which is crude at 10²¹ per cm³. Phonon drag and polarons are left out, and whether the crystal can be so doped or so heated isn't calculated.", "The remaining notes are on the crystal's structure and ground state.", "Dy is calculated as trivalent, with its 4f electrons held in the core, so their moment and levels are left out. Its PAW file is pslibrary's, regenerated with an added f projector that was set by agreement with VASP.", "The gap in r²SCAN+rVV10 is usually too narrow, but the 4f levels that are left out, above all Pr's and Tb's, can really lie inside a wide gap, and make the real one narrower still."], "structure": {"cell": {"a": 4.051, "c": 16.008}, "sites": [["Cs", "2c", "1/3", "2/3", 0.25], ["Dy", "2a", 0, 0, 0], ["S", "4f", "1/3", "2/3", 0.5916]], "relaxed_in": "r²SCAN+rVV10", "starting_structure": "a calculated one from the Materials Project"}, "values": {"net_doping_per_cm3": [1e+18, 1e+19, 1e+20, 1e+21], "seebeck_coefficient_microvolt_per_K": {"300 K": [-512, -316, -137, -37], "600 K": [-603, -406, -215, -71], "900 K": [-657, -459, -265, -101]}, "seebeck_coefficient_with_scattering_by_density_of_states_microvolt_per_K": {"300 K": [-467, -272, -102, -20], "600 K": [-555, -358, -171, -41], "900 K": [-607, -409, -217, -62]}, "seebeck_coefficient_by_axis_microvolt_per_K": {"a": {"300 K": [-512, -316, -138, -38], "600 K": [-604, -406, -216, -74], "900 K": [-659, -461, -268, -107]}, "c": {"300 K": [-512, -316, -137, -33], "600 K": [-603, -405, -215, -62], "900 K": [-653, -455, -260, -85]}}, "conductivity_over_relaxation_time_1e18_per_ohm_m_s": {"300 K": [0.057, 0.57, 5.6, 51], "600 K": [0.055, 0.55, 5.5, 51], "900 K": [0.054, 0.54, 5.3, 50]}, "conductivity_over_relaxation_time_by_axis_1e18_per_ohm_m_s": {"a": {"300 K": [0.06, 0.6, 5.9, 54], "600 K": [0.058, 0.58, 5.8, 54], "900 K": [0.057, 0.57, 5.7, 54]}, "c": {"300 K": [0.051, 0.5, 5.0, 45], "600 K": [0.049, 0.49, 4.9, 44], "900 K": [0.047, 0.47, 4.7, 41]}}, "fermi_level_above_the_conduction_band_bottom_eV": {"300 K": [-0.09, -0.03, 0.06, 0.29], "600 K": [-0.23, -0.11, 0.02, 0.29], "900 K": [-0.4, -0.22, -0.03, 0.27]}, "conductivity_mass_in_electron_masses": {"300 K": [0.5, 0.5, 0.5, 0.55], "600 K": [0.51, 0.51, 0.52, 0.56], "900 K": [0.52, 0.53, 0.53, 0.57]}, "seebeck_mass_in_electron_masses": {"300 K": [1.2, 1.2, 1.2, 1.2], "600 K": [1.2, 1.2, 1.2, 1.2], "900 K": [1.2, 1.2, 1.2, 1.2]}, "highest_power_factor_over_relaxation_time_1e10_W_per_m_K2_s": {"300 K": 11, "600 K": 30, "900 K": 53}, "doping_at_that_power_factor_per_cm3": {"300 K": 1e+20, "600 K": 3e+20, "900 K": 6e+20}, "seebeck_coefficient_at_that_power_factor_microvolt_per_K": {"300 K": -132, "600 K": -133, "900 K": -136}, "gap_of_these_bands_eV": 2.49}, "ground_state": {"method": "r²SCAN+rVV10", "program": "our DFT code", "energy_above_hull_meV_per_atom": 0, "magnetic_order_without_4f_moments": "none"}, "notes_on_the_results": {"notes": ["The bands have a gap of 2.49 eV, against a gap of 2.55 eV without spin–orbit coupling. The 4f electrons of Dy are held in the core. That leaves out their moments, which would scatter the carriers, and their levels, which may lie in the gap and trap them.", "The sums count the calculated bands' states within 1.2 eV of the band edges, with BoltzTraP2's limit on the Fermi function's argument (fd._FD_XMAX) set to 60. For the second set, our script finds the mean squared velocity at each energy in bins of 0.005 meV, on up to eight randomly shifted k-meshes.", "BoltzTraP2 interpolated the bands from 170 k-points that symmetry leaves distinct, and misses further points near the edges by about 3 meV. The crystal's lattice planes lie up to 16.0 Å apart, so each k-point near a band edge was put on a line of 12 across the zone, at right angles to those planes. As a check, the sums were repeated with lines of half as many, and with a Fourier series that is smoother from one line to the next, each time with other random shifts. That changes the given tables of Seebeck coefficients and conductivities by 5% or less, with a coefficient's size taken as at least 86 μV/K and at most 500."]}, "run_times": {"this_property": ["VASP, r²SCAN single point, 2 runs (8 atoms): 49 s (50 k-points, light settings) and 88 s (128 k-points) on 4 vCPUs.", "VASP, r²SCAN single point with band energies (8 atoms, 72 k-points, bands at 54 k-points): 2.8 min on 4 vCPUs (Intel Xeon).", "VASP, r²SCAN+SOC single point with band energies, 4 runs (8 atoms, 72 k-points): from 4.5 min (bands at 12 k-points) to 16 min (bands at 109 k-points) on 16 vCPUs (AMD EPYC), summing to 36 min.", "BoltzTraP2, band interpolation and Boltzmann transport, 3 runs (8 atoms, 8 bands): from 22 s (119 irreducible k-points) to 26 s (170 irreducible k-points) on 4 vCPUs (AMD EPYC), summing to 70 s.", "Together these used 10 vCPU-hours."]}}